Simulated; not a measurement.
{"molecule": "IrCp(CO)(PMe3)", "what": "The cross section and rate for the ionisation of carbonyl(cyclopentadienyl)(trimethylphosphine)iridium by electrons, with its polarisability, in the gas", "formula": "C9H14IrOP", "ligands": {"Cp": "cyclopentadienyl", "CO": "carbonyl", "PMe3": "trimethylphosphine"}, "about": "Each species is calculated as one molecule in vacuum, in its lowest form found. Molecules are chosen to fill series, and some have never been made.", "series": ["The ions of MCp(CO)(PMe3), in the gas", "The ions of IrCp(CO)L (L neutral), in the gas"], "method": {"structure": "The lowest form found of the neutral, a singlet, from starts that the learned potential OrbMol-v2 proposed. It was relaxed in ωB97X-D3(BJ), in PySCF.", "cross_section": "The binary-encounter-Bethe (BEB) model of Kim and Rudd (Phys. Rev. A 50, 3954), a formula with no fitted constant, on the binding and kinetic energies of Hartree–Fock orbitals from PySCF 2.15.1. Those are in def2-TZVP. The level with the largest share (97%) of the orbital that ωB97X-D3(BJ)'s ion lacks is moved to ωB97M-V's vertical ionisation energy, as is any that lies above that, and the others keep Hartree–Fock's energies, which are often too deep. The rates depend strongly on those levels, so they're rougher than the peak. It's the total over all the ions that a collision gives, but leaves out excitation followed by autoionisation. Orbitals of like energies are listed together. Atoms beyond Ne have that basis uncontracted, and SBKJC core potentials, after Huo and Kim (Chem. Phys. Lett. 319, 576). Ionisation from those cores is left out.", "on_G₀W₀'s_levels": "The same sum, on ωB97X-D3(BJ)'s orbitals in that basis, with their binding energies from PySCF's G₀W₀ (density-fitted, by analytic continuation), and with no level moved. Each estimates a band of the photoelectron spectrum, without spin–orbit coupling, though beyond about 20 eV a real band often breaks up into satellites. Levels that DFT puts deeper than 40 eV only keep DFT's energies, and are marked so. A level's make-up is Löwdin's, in the free atoms' orbitals.", "dipole_and_polarisability": "ωB97M-V without its VV10 term, in PySCF, with all electrons in x2c-TZVPPall and diffuse functions. The polarisability is the electronic part alone, from the dipole in small static fields."}, "checks_against_measurements": ["On 1 measured peak cross section of a transition metal's compound, BEB on Hartree–Fock's levels is off by 0.30 Å² (2.0%), but that is too few to judge. BEB on G₀W₀'s levels is off by 9.7%.", "The rates, and the cross sections away from the peak, aren't checked.", "On 23 measured first photoelectron bands of transition metals' compounds (mostly closed shells), G₀W₀ is off by a mean of 0.25 eV (2.6%) and at most 0.7 eV, which passes the limit of 5% that was set beforehand. Their deeper levels aren't checked.", "On 16 measured polarisabilities (of hydrides, halides, three metallocenes and OsO4), ωB97M-V is off by a mean of 0.31 Å³ (3.6%), which passes the limit of 6% that was set beforehand, as do its trends. It had no case like this one, so this counts as unchecked."], "vertical_ionisation_energy_eV": {"ωB97M-V": 6.58, "PBE0-D3(BJ)": 6.51, "r²SCAN-D4": 6.48, "B2GP-PLYP-D3(BJ)": 6.66}, "Hartree–Fock_orbitals_[binding_eV,kinetic_eV,electrons]": [[6.8, 38.4, 2, "moved to the ionisation energy"], [8.8, 47.5, 2], [9.4, 33.5, 2], [9.8, 53.5, 2], [10.5, 51.3, 2], [11.0, 41.8, 2], [12.2, 33.6, 2], [13.2, 29.8, 4], [14.5, 35.1, 6], [14.9, 28.3, 2], [15.2, 33.1, 4], [15.4, 28.3, 2], [15.5, 33.7, 2], [15.9, 37.5, 2], [16.1, 44.0, 2], [16.3, 26.2, 2], [16.3, 30.2, 2], [16.8, 29.0, 2], [17.6, 48.1, 2], [19.5, 27.3, 2], [20.1, 29.9, 2], [20.3, 36.7, 4], [21.0, 52.6, 2], [25.8, 33.6, 4], [26.4, 41.1, 4], [28.4, 24.6, 2], [32.2, 37.8, 2], [39.0, 76.3, 2], [65.6, 59.9, 6], [113.0, 45.7, 2], [306.1, 435.9, 18], [560.1, 794.4, 2]], "BEB_cross_section_Å²": {"8 eV": 0.453, "10 eV": 1.34, "12 eV": 2.85, "15 eV": 5.57, "20 eV": 11.9, "30 eV": 21.6, "50 eV": 29.8, "70 eV": 31.5, "100 eV": 30.8, "200 eV": 24.5, "500 eV": 14.4, "1000 eV": 8.77}, "its_peak": {"eV": 74, "Å²": 31.6}, "BEB_rate_coefficient_for_Maxwellian_electrons_m³_per_s": {"kT = 2 eV": {"value": 1.8e-15, "with_the_methods'_highest_and_lowest_ionisation_energies": [1.7e-15, 1.9e-15]}, "kT = 3 eV": {"value": 9.6e-15, "with_the_methods'_highest_and_lowest_ionisation_energies": [9.4e-15, 9.9e-15]}, "kT = 5 eV": {"value": 4.9e-14, "with_the_methods'_highest_and_lowest_ionisation_energies": [4.8e-14, 5e-14]}, "kT = 10 eV": {"value": 2.3e-13, "with_the_methods'_highest_and_lowest_ionisation_energies": [2.3e-13, 2.3e-13]}}, "on_G₀W₀'s_levels": {"G₀W₀_levels_[binding_eV,kinetic_eV,electrons,make-up]": [[6.5, 42.4, 2, "53% C 2p, 30% Ir 5d"], [7.3, 48.1, 2, "74% Ir 5d"], [8.1, 53.3, 2, "81% Ir 5d"], [8.8, 39.4, 2, "52% C 2p, 24% Ir 5d"], [9.2, 46.5, 2, "50% Ir 5d, 33% C 2p"], [10.0, 41.8, 2, "55% C 2p, 37% Ir 5d"], [11.2, 35.0, 2, "34% C 2p, 25% Ir 5d"], [12.2, 30.4, 4, "57% C 2p"], [13.1, 37.1, 6, "74% C 2p"], [13.8, 30.4, 4, "63% C 2p, 27% H 1s"], [13.9, 37.0, 4, "56% C 2p, 24% H 1s"], [14.1, 44.0, 2, "42% C 2p, 40% O 2p"], [14.3, 29.7, 2, "57% C 2p, 30% H 1s"], [14.5, 36.8, 2, "48% C 2p, 27% O 2p"], [15.1, 26.0, 4, "55% C 2p, 26% H 1s"], [15.1, 45.7, 2, "34% C 2p, 26% O 2p"], [15.6, 34.0, 2, "45% C 2p"], [17.5, 33.3, 2, "47% C 2p, 23% H 1s"], [17.7, 45.4, 2, "27% C 2p, 23% C 2s"], [17.9, 36.4, 4, "46% C 2p, 24% C 2s"], [18.3, 30.9, 2, "30% C 2p"], [22.5, 41.8, 4, "55% C 2s, 29% C 2p"], [22.7, 34.5, 4, "52% C 2s, 36% H 1s"], [24.6, 24.1, 2, "40% C 2s, 24% P 3s"], [27.0, 38.3, 2, "61% C 2s, 25% C 2p"], [32.7, 77.4, 2, "58% O 2s"], [58.5, 60.6, 4, "98% Ir 5p", "DFT's"], [59.4, 60.0, 2, "97% Ir 5p", "DFT's"], [101.9, 46.7, 2, "95% Ir 5s", "DFT's"], [280.1, 435.5, 18, "99% C 1s", "DFT's"], [523.5, 793.7, 2, "100% O 1s", "DFT's"]], "BEB_cross_section_Å²": {"8 eV": 0.606, "10 eV": 2.22, "12 eV": 4.27, "15 eV": 8.21, "20 eV": 16.2, "30 eV": 27.3, "50 eV": 35.9, "70 eV": 37.4, "100 eV": 36.0, "200 eV": 28.3, "500 eV": 16.5, "1000 eV": 9.97}, "its_peak": {"eV": 70, "Å²": 37.4}, "BEB_rate_coefficient_for_Maxwellian_electrons_m³_per_s": {"kT = 2 eV": 2.6e-15, "kT = 3 eV": 1.4e-14, "kT = 5 eV": 6.7e-14, "kT = 10 eV": 2.9e-13}, "agreement": "Its first level, at 6.51 eV, is 2% below ωB97M-V's vertical ionisation energy without its spin–orbit shift. Its peak is 18% above that on Hartree–Fock's levels, and its rate at kT = 3 eV is 45% above theirs."}, "in_ωB97M-V": {"dipole_moment_D": 3.84, "mean_polarisability_Å³": 24.7}, "atoms_in_ωB97X-D3(BJ)_Å": "Ir 0.000 0.000 0.000; C 0.242 0.610 2.204; C -0.825 1.347 1.604; C -1.876 0.429 1.245; C -1.437 -0.879 1.563; C -0.110 -0.770 2.120; H 1.159 1.020 2.624; H -0.870 2.431 1.501; H -2.835 0.696 0.804; H -1.999 -1.801 1.420; H 0.488 -1.600 2.494; C 0.237 0.971 -1.530; O 0.400 1.573 -2.509; C 0.365 -3.308 -0.639; P 1.094 -1.670 -0.965; C 1.266 -1.670 -2.773; C 2.815 -1.908 -0.415; H 0.300 -3.464 0.448; H 0.966 -4.115 -1.085; H -0.654 -3.333 -1.052; H 0.269 -1.631 -3.232; H 1.797 -2.572 -3.113; H 1.824 -0.778 -3.091; H 3.279 -2.789 -0.884; H 3.392 -1.006 -0.666; H 2.827 -2.024 0.679", "run_times": ["ωB97X-D3(BJ) relaxations of a neutral species, with its vibrations, and its single points in four functionals and with spin–orbit coupling, and its ions at that structure, its Hartree–Fock orbitals and its dipole in small fields, in PySCF (26 atoms): 3,639 s on 16 vCPUs (AMD EPYC).", "ωB97X-D3(BJ) single points of a neutral and its cation, with the neutral's Hartree–Fock orbitals and G0W0 levels, in PySCF (26 atoms): 503 s on 16 vCPUs (AMD EPYC)."]}